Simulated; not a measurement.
{"formula": "Na2AuAs", "space_group": "Cmcm", "property": "dielectric response", "method": {"name": "r²SCAN perturbation theory, at 0 K", "program": "dft"}, "notes": ["In our tests on crystals that have gaps under 1.5 eV and no Pb or Bi, the electronic permittivity was up to 40% off.", "The indices and the reflectance, at normal incidence, hold well below the gap and above the vibrations, and the polarisability is by Clausius and Mossotti's relation. A single permittivity is a mean over directions, and the single index and the reflectance follow from the mean electronic permittivity. The principal indices are listed lowest first, and the birefringence is their spread.", "Tensors have x along a and y in the plane of a and b, and a Born tensor is that of the atom at its site's listed position, with a row for each direction of the field.", "The listed frequencies are harmonic, at Γ and transverse, with each degenerate set given once. Stability away from Γ wasn't calculated.", "The values leave out spin–orbit coupling.", "The remaining notes are on the crystal's structure and ground state.", "With spin–orbit coupling a gap in r²SCAN is usually too narrow, so it needn't be nearer the real one than the gap without."], "caution": "Some of these results are doubtful; see the notes after them.", "structure": {"cell": {"a": 8.792, "b": 7.092, "c": 5.755}, "sites": [["Na", "8g", 0.1792, 0.3464, 0.25], ["Au", "4a", 0, 0, 0], ["As", "4c", 0, 0.71, 0.25]], "relaxed_in": "r²SCAN", "starting_structure": "a calculated one from the Materials Project"}, "values": {"static_permittivity": 20.9, "electronic_permittivity": 12.3, "ionic_permittivity": 8.61, "refractive_index": 3.51, "principal_refractive_indices": [2.623, 3.148, 4.497], "birefringence": 1.874, "reflectance_below_the_gap": 0.31, "electronic_polarisability_Å3_per_formula_unit": 16.9, "static_permittivity_tensor": [[10.7, 0, 0], [0, 17.0, 0], [0, 0, 35.2]], "electronic_permittivity_tensor": [[6.88, 0, 0], [0, 9.91, 0], [0, 0, 20.2]], "born_charges_e": [{"site": "Na", "mean": 1.17, "tensor": [[1.22, 0.04, 0], [0.23, 1.16, 0], [0, 0, 1.15]]}, {"site": "Au", "mean": 0.34, "tensor": [[-0.84, 0, 0], [0, 0.94, -0.56], [0, -3.04, 0.91]]}, {"site": "As", "mean": -2.69, "tensor": [[-1.59, 0, 0], [0, -3.27, 0], [0, 0, -3.21]]}], "infrared_active_frequencies_cm-1": [56, 73, 83, 101, 120, 139, 168, 176, 188, 232], "permittivity_that_each_adds": [0.01, 3.72, 0.21, 0.03, 1.86, 0.55, 1.25, 0.1, 0.52, 0.36], "other_optical_frequencies_cm-1": [48, 82, 98, 121, 122, 126, 145, 160, 182, 183, 227], "highest_polar_longitudinal_frequency_cm-1": 247}, "ground_state": {"method": "r²SCAN", "program": "dft", "energy_above_hull_meV_per_atom": 0, "magnetic_order": "none"}, "notes_on_the_results": {"notes": ["The k-mesh may be coarse for the vibrations. It wasn't refined further, since a small error in their forces would change the static permittivity by under 4%.", "The least direct gap is only 0.62 eV in r²SCAN, whose gaps are usually too narrow, so the electronic permittivity and the figures that grow with it may be too large. In our tests r²SCAN's ε∞ was 7% above measurement in GaAs, but 29% in Cu₂O, whose band edge has d states.", "Of the 8.61 that the ions add to the mean permittivity, 3.72 comes from the vibration at 73 cm⁻¹ (kinetic energy 84% Na and 15% Au), 1.86 from that at 120 cm⁻¹ (80% Na and 13% Au) and 1.25 from that at 168 cm⁻¹ (58% As and 41% Au). The polar vibrations' mean frequency, weighted by what each adds and taken over inverse squares, is 95 cm⁻¹.", "The lowest optical vibration's kinetic energy is 96% Au, and the highest one's 49% As, 28% Au and 23% Na.", "The structure's symmetry forbids piezoelectricity.", "The remaining notes are on the crystal's structure and ground state.", "At its size, the gap in r²SCAN is typically 20 to 40% too narrow, by our tests, and can be under half the real one."], "on_the_method": {"known_error": "In our tests against measurements, in r²SCAN, electronic permittivities over 5, in transition metals' compounds, were typically 16% too high (12 crystals), and static ones from 20 to 40 were 16% off (20, mostly measured at room temperature)."}}, "run_times": {"this_property": ["r²SCAN DFPT Γ-point phonons, permittivity and Born charges with their ground state (8 atoms, 240 k-points, further k-points of its own for the field's response): 2.4 min on 16 vCPUs (Intel Xeon)."]}}